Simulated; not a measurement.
{"formula": "LaAg", "space_group": "Pm-3m", "property": "relaxed structure and ground state", "method": {"name": "r²SCAN+D3", "program": "dft", "in_general": "The crystal is relaxed with density functional theory in a plane-wave PAW code, using r²SCAN+D3, with spin. That is r²SCAN, a meta-GGA functional, with the D3(BJ) correction for dispersion forces. DFT starts from a learned potential's guess (PET-MAD or PET-OMat) where that lies near the starting structure, and from the starting structure too where the guess goes far. A few collinear magnetic orders are tried wherever a moment survives, and the relaxation keeps the starting symmetry unless such an order lowers it. All this is at 0 K, for perfectly ordered crystals, without zero-point energy, spin–orbit coupling or a Hubbard U. D3 adds an attraction between pairs of atoms, whose strength goes by their elements and their numbers of neighbours. It is used with Becke–Johnson damping and without its three-body term. D4 has one, but its pair terms differ too, since they depend on charges and have other fitted numbers. In the binding between layers, chains or molecules, that difference outweighed the triples in about half of 38 crystals that we compared. For some elements the pairs' strength can change abruptly with the number of neighbours, which put steps of up to 75 meV per atom in the energies of their measured crystals as we scaled the cells. Such steps turned up with Cr, Mn, Fe, Co, Ni, Ge, Mo, Tc, Ru, Pd, In, Sn, W, Re, Tl and Pb, though seldom with some of them."}, "values": {"volume_Å3_per_atom": 27.15, "density_g_per_cm3": 7.55, "formation_energy_eV_per_atom": -0.24, "band_gap_eV": 0.0, "magnetic_order": "none"}, "structure": {"cell": {"a": 3.787}, "sites": [["La", "1a", 0, 0, 0], ["Ag", "1b", 0.5, 0.5, 0.5]], "relaxed_in": "r²SCAN+D3", "starting_structure": "a calculated one from the Materials Project", "before_relaxation": {"space_group": "Pm-3m", "cell": {"a": 3.811}, "sites": [["La", "1a", 0, 0, 0], ["Ag", "1b", 0.5, 0.5, 0.5]]}}, "notes_on_the_results": {"notes": ["Relaxed LaAg: space group Pm-3m, 2 atoms in the primitive cell, 27.15 Å³ per atom, 7.55 g/cm³", "Neighbours: La has 8 Ag at 3.28 Å and 6 La at 3.79 Å. Ag has 8 La at 3.28 Å and 6 Ag at 3.79 Å.", "Formation energy: −0.240 eV per atom, from double hcp La (space group P6_3/mmc) and fcc Ag (space group Fm-3m).", "Magnetism: no moments. No lower state came from starting with parallel or opposed spins.", "Band gap (r²SCAN+D3): none, so it is a metal. The density of states at the Fermi level, averaged over about 0.1 eV, is 0.77 per eV per atom."]}, "run_times": {"this_calculation": ["The learned potential PET-MAD, first guess at the structure, which DFT may not use (2 atoms): 10 s on 4 vCPUs (AMD EPYC).", "r²SCAN+D3 single point, 9 runs: from 1 s (2 atoms, 11×11×11 k-mesh, light settings) to 24 s (4 atoms, 512 k-points, spin-polarised, light settings) on 4 vCPUs, summing to 70 s.", "r²SCAN+D3 relaxation, 2 runs (2 atoms, 4 steps): 7 s (13×13×13 k-mesh) and 9 s (4,000 k-points) on 4 vCPUs (AMD EPYC).", "r²SCAN+D3 single point with band energies (2 atoms, 864 k-points, bands at 140 k-points): 2 s on 4 vCPUs (AMD EPYC).", "s-dftd3, D3 dispersion energies at several volumes (2 atoms): 1 s on 4 vCPUs (Intel Xeon).", "Together these used 6.6 vCPU-minutes."]}}